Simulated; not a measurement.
{"formula": "Na6ZnBr6Cl2", "space_group": "Fm-3m", "property": "relaxed structure and formation energy", "method": {"name": "r²SCAN+rVV10", "program": "dft"}, "notes": ["A learned potential took the relaxation's first steps, and DFT finished it. No distortion of lower symmetry was looked for, except any that an order of spins or orbitals brings, so the crystal may be unstable against one.", "The hull is built from a list of measured and predicted phases of these elements, in the same method. Most of those were relaxed by a learned potential and then loosely by DFT, which in a few left the potential's cell as it was.", "The formation energy is relative to bcc Na, hcp Zn, solid Br₂ and Cl₂ molecules.", "Our list of phases has no other structure of this formula, so none was compared.", "The gap of a halide in r²SCAN+rVV10 is typically 25 to 35% too narrow, by our tests."], "values": {"formation_energy_eV_per_atom": -1.71, "energy_above_hull_meV_per_atom": 25, "cohesive_energy_eV_per_atom": 3.04, "band_gap_eV": 4.0, "gap_is_direct": true, "least_direct_gap_eV": 4.0, "density_g_per_cm3": 3.29, "volume_Å3_per_atom": 25.33, "magnetic_order": "none", "dimensions_of_bonding": 3, "is_polar": false, "nearest_neighbours_Å": {"Zn–Br": 2.65, "Na–Cl": 2.87}, "neighbours": {"Na": "2 Cl at 2.87 Å and 4 Br at 2.88 Å [NaCl₂Br₄ octahedron, angles 81 to 99°]", "Zn": "6 Br at 2.65 Å [ZnBr₆ octahedron]", "Br": "1 Zn at 2.65 Å and 4 Na at 2.88 Å", "Cl": "6 Na at 2.87 Å"}, "lowest_mixture_of_other_formulas": [{"formula": "Na2ZnBr4", "space_group": "Pnma", "share_of_atoms": 0.467, "formation_energy_eV_per_atom": -1.464, "structure_is_from": "the Materials Project"}, {"formula": "NaBr", "space_group": "Fm-3m", "share_of_atoms": 0.267, "formation_energy_eV_per_atom": -1.8, "structure_is_from": "the Materials Project"}, {"formula": "NaCl", "space_group": "Fm-3m", "share_of_atoms": 0.267, "formation_energy_eV_per_atom": -2.147, "structure_is_from": "the Materials Project"}], "energy_above_that_mixture_meV_per_atom": 25}, "structure": {"cell": {"a": 11.497}, "sites": [["Na", "24d", 0, 0.25, 0.25], ["Zn", "4a", 0, 0, 0], ["Br", "24e", 0.2305, 0, 0], ["Cl", "8c", 0.25, 0.25, 0.25]], "relaxed_in": "r²SCAN+rVV10", "before_relaxation": {"source": "a calculated one, made by putting other elements into a structure from the Materials Project or the Crystallography Open Database and relaxing it with the learned potential PET-OMat", "space_group": "Fm-3m", "cell": {"a": 11.796}, "sites": [["Na", "24d", 0, 0.25, 0.25], ["Zn", "4a", 0, 0, 0], ["Br", "24e", 0.2272, 0, 0], ["Cl", "8c", 0.25, 0.25, 0.25]]}}, "notes_on_the_results": {"notes": ["Through its 4 Br and 2 Cl, Na shares edges with 8 Na and 2 Zn, and corners with 6 Na (Na–Cl/Br–Na 171 to 180°). Through its 6 Br, Zn shares edges with 12 Na.", "No moments survive from a start with parallel spins.", "The band gap is direct, at Γ."], "on_the_method": {"known_error": "On compounds with a large volume per atom in our tests, it missed measured formation enthalpies by 0.06 eV per atom and volumes by 1.7% on average. Its competing phases and elements may have used any of our builds. Put on one zero, their energies agreed within 0.13 meV per atom in nine of ten, but about one magnetic run in fifty ended in another state."}}, "run_times": {"relaxation_and_ground_state": ["The learned potential PET-MAD, first guess at the structure, which DFT may not use (15 atoms): 10 s on 4 vCPUs (AMD EPYC).", "r²SCAN+rVV10 single point, 2 runs (15 atoms): 15 s (5×5×5 k-mesh) and 66 s (3×3×3 k-mesh, spin-polarised) on 4 vCPUs (Intel Xeon).", "r²SCAN+rVV10 relaxation (15 atoms, 3×3×3 k-mesh, 5 steps): 9 s on 4 vCPUs (Intel Xeon).", "r²SCAN+rVV10 single point with band energies, 2 runs (15 atoms, 3×3×3 k-mesh): 11 s (bands at 2 k-points) and 17 s (bands at 22 k-points) on 4 vCPUs (Intel Xeon).", "Together these used 8.5 vCPU-minutes."]}}